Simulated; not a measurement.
{"formula": "RbBrCl", "space_group": "I4/mmm", "property": "band gap", "method": {"name": "HSE06, without phonons or spin–orbit coupling, but for the values that name the coupling", "program": "dft", "known_error": "In our tests on 150 semiconductors to which it gave 1 to 4 eV, HSE06 missed the measured gap by 0.3 eV on average, and was up to about 1 eV too narrow in ionic ones."}, "notes": ["The change that spin–orbit coupling makes to the gap is from HSE06 made self-consistent with it.", "Coordinates of k are in the reciprocal axes of the conventional cell."], "structure": {"cell": {"a": 4.467, "c": 21.244}, "sites": [["Rb", "4e", 0, 0, 0.1557], ["Br", "4e", 0, 0, 0.4426], ["Cl", "4e", 0, 0, 0.3097]], "relaxed_in": "r²SCAN+rVV10", "starting_structure": "a calculated one from the Alexandria database"}, "values": {"band_gap_eV": 3.32, "gap_type": "direct", "valence_top_at": "zone-boundary point k = (0, 0, 1)", "conduction_bottom_at": "zone-boundary point k = (0, 0, 1)", "least_direct_gap_eV": 3.32, "band_gap_with_spin_orbit_eV": 3.31, "least_direct_gap_with_spin_orbit_eV": 3.31}, "ground_state": {"method": "r²SCAN+rVV10", "program": "dft", "energy_above_hull_meV_per_atom": 21, "band_gap_eV": 2.66, "magnetic_order": "none"}, "notes_on_the_results": {"notes": ["The valence bands are as high at a point near k = (0.2, 0, 1), to within 0.01 eV.", "The remaining notes are on the crystal's structure and ground state.", "The crystal's relaxation began in space group C2/m with 6 atoms in the primitive cell, and ended within 0.03 Å of the higher symmetry of space group I4/mmm."]}, "run_times": {"this_property": ["HSE06 single point with band energies, 2 runs (6 atoms): 9 s (35 k-points, bands at 5 k-points) and 20 s (60 k-points, bands at 4 k-points) on 16 vCPUs (Intel Xeon).", "r²SCAN+SOC single point with band energies (6 atoms, 25 k-points, with a search for the band edges over many further k-points): 7 s on 16 vCPUs (Intel Xeon).", "HSE06+SOC single point with band energies (6 atoms, 35 k-points, bands at 1 k-point): 55 s on 16 vCPUs (Intel Xeon).", "r²SCAN single point, 2 runs (6 atoms): 5 s (48 k-points) and 13 s (200 k-points) on 4 vCPUs (Intel Xeon).", "r²SCAN single point with band energies, 2 runs (6 atoms, 48 k-points): 9 s (bands at 25 k-points) and 16 s (bands at 105 k-points) on 4 vCPUs (Intel Xeon).", "Together these used 27 vCPU-minutes."]}}